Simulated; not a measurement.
{"series": "Ions by the loss of Cl from SiFClₙ, in the gas", "what_changes": "the number of Cl ligands, n", "about": "These values are gathered from the members' own records, and the series may have further members that aren't given here. A pair of members is compared in the methods that have both. The methods disagree on it if two put it in opposite orders, each by more than any stated margin, and it's otherwise too close to tell if one is within that margin. Signs are counted likewise. A percentage is null where the mean size is within the margin. Agreement between methods doesn't show that they're right.", "quantities": [{"quantity": "the threshold at 0 K of dissociative attachment, with the electron on what is lost, in eV", "methods_and_checks": ["A threshold is the least energy that an electron has to bring for the parts at rest, with no barrier or resonance calculated, and a negative one means that the step gives out energy. Single points in PySCF, in a triple-zeta basis with diffuse functions (quadruple zeta for CCSD(T)), on ωB97X-D3(BJ) structures, with a shared spin–orbit shift and, unless the value is vertical, zero-point energy. A member may never have been made. Each ion has the lowest form that any start reached. Other isomers weren't searched for, and may lie lower. Thresholds of attachment aren't checked against measurements."], "members": [{"member": "e⁻ + SiFCl → SiF + Cl⁻", "ωB97M-V": 1.16, "PBE0-D3(BJ)": 1.08, "r²SCAN-D4": 1.08, "B2GP-PLYP-D3(BJ)": 1.07, "CCSD(T)": 1.09}, {"member": "e⁻ + SiFCl2 → SiFCl + Cl⁻", "ωB97M-V": -0.98, "PBE0-D3(BJ)": -0.61, "r²SCAN-D4": -0.49, "B2GP-PLYP-D3(BJ)": -0.76, "CCSD(T)": -0.83}, {"member": "e⁻ + SiFCl3 → SiFCl2 + Cl⁻", "ωB97M-V": 1.29, "PBE0-D3(BJ)": 1.16, "r²SCAN-D4": 1.11, "B2GP-PLYP-D3(BJ)": 1.21, "CCSD(T)": 1.3}], "agreement": {"margin": 0.05, "all methods": {"on_each_member's_sign": {"agree": 3, "disagree": 0}, "on_each_pair's_order": {"agree": 2, "disagree": 0, "too_close_to_tell": 1}}, "PBE0-D3(BJ) against ωB97M-V": {"on_each_member's_sign": {"agree": 3, "disagree": 0}, "on_each_pair's_order": {"agree": 3, "disagree": 0}, "mean_difference": 0.0533, "mean_absolute_difference_as_percent_of_the_mean_size": 16.9, "mean_absolute_difference_in_changes_between_members_as_percent_of_their_mean_size": 22.0}, "r²SCAN-D4 against ωB97M-V": {"on_each_member's_sign": {"agree": 3, "disagree": 0}, "on_each_pair's_order": {"agree": 2, "disagree": 0, "too_close_to_tell": 1}, "mean_difference": 0.0767, "mean_absolute_difference_as_percent_of_the_mean_size": 21.9, "mean_absolute_difference_in_changes_between_members_as_percent_of_their_mean_size": 29.5}, "B2GP-PLYP-D3(BJ) against ωB97M-V": {"on_each_member's_sign": {"agree": 3, "disagree": 0}, "on_each_pair's_order": {"agree": 3, "disagree": 0}, "mean_difference": 0.0167, "mean_absolute_difference_as_percent_of_the_mean_size": 11.4, "mean_absolute_difference_in_changes_between_members_as_percent_of_their_mean_size": 13.7}, "CCSD(T) against ωB97M-V": {"on_each_member's_sign": {"agree": 3, "disagree": 0}, "on_each_pair's_order": {"agree": 3, "disagree": 0}, "mean_difference": 0.03, "mean_absolute_difference_as_percent_of_the_mean_size": 6.7, "mean_absolute_difference_in_changes_between_members_as_percent_of_their_mean_size": 9.7}}}, {"quantity": "the threshold at 0 K of dissociative ionisation, in eV", "methods_and_checks": ["A threshold is the least energy that an electron has to bring for the parts at rest, with no barrier or resonance calculated, and a negative one means that the step gives out energy. Single points in PySCF, in a triple-zeta basis with diffuse functions (quadruple zeta for CCSD(T)), on ωB97X-D3(BJ) structures, with a shared spin–orbit shift and, unless the value is vertical, zero-point energy. A member may never have been made. Each ion has the lowest form that any start reached. Other isomers weren't searched for, and may lie lower. The check that follows covers only the members that are marked as within it. On 16 measured thresholds of dissociative ionisation (of halomethanes, three hydrides and three carbonyls), ωB97M-V is off by a mean of 0.25 eV (2.1%), which passes the limit of 3% that was set beforehand, as do its trends."], "members": [{"member": "e⁻ + SiFCl → SiF⁺ + Cl + 2 e⁻", "ωB97M-V": 11.9, "PBE0-D3(BJ)": 12.12, "r²SCAN-D4": 12.22, "B2GP-PLYP-D3(BJ)": 11.91, "CCSD(T)": 11.97}, {"member": "e⁻ + SiFCl2 → SiFCl⁺ + Cl + 2 e⁻", "ωB97M-V": 12.73, "PBE0-D3(BJ)": 12.87, "r²SCAN-D4": 12.89, "B2GP-PLYP-D3(BJ)": 12.74, "CCSD(T)": 12.81}, {"member": "e⁻ + SiFCl3 → SiFCl2⁺ + Cl + 2 e⁻", "ωB97M-V": 12.91, "PBE0-D3(BJ)": 12.94, "r²SCAN-D4": 12.96, "B2GP-PLYP-D3(BJ)": 12.85, "CCSD(T)": 12.94}], "agreement": {"margin": 0.05, "all methods": {"on_each_member's_sign": {"agree": 3, "disagree": 0}, "on_each_pair's_order": {"agree": 3, "disagree": 0}}, "PBE0-D3(BJ) against ωB97M-V": {"on_each_member's_sign": {"agree": 3, "disagree": 0}, "on_each_pair's_order": {"agree": 3, "disagree": 0}, "mean_difference": 0.13, "mean_absolute_difference_as_percent_of_the_mean_size": 1.0, "mean_absolute_difference_in_changes_between_members_as_percent_of_their_mean_size": 18.8}, "r²SCAN-D4 against ωB97M-V": {"on_each_member's_sign": {"agree": 3, "disagree": 0}, "on_each_pair's_order": {"agree": 3, "disagree": 0}, "mean_difference": 0.177, "mean_absolute_difference_as_percent_of_the_mean_size": 1.4, "mean_absolute_difference_in_changes_between_members_as_percent_of_their_mean_size": 26.7}, "B2GP-PLYP-D3(BJ) against ωB97M-V": {"on_each_member's_sign": {"agree": 3, "disagree": 0}, "on_each_pair's_order": {"agree": 3, "disagree": 0}, "mean_difference": -0.0133, "mean_absolute_difference_as_percent_of_the_mean_size": 0.2, "mean_absolute_difference_in_changes_between_members_as_percent_of_their_mean_size": 6.9}, "CCSD(T) against ωB97M-V": {"on_each_member's_sign": {"agree": 3, "disagree": 0}, "on_each_pair's_order": {"agree": 3, "disagree": 0}, "mean_difference": 0.06, "mean_absolute_difference_as_percent_of_the_mean_size": 0.5, "mean_absolute_difference_in_changes_between_members_as_percent_of_their_mean_size": 5.0}}}, {"quantity": "the threshold at 0 K of dissociative attachment, with the electron on what remains, in eV", "methods_and_checks": ["A threshold is the least energy that an electron has to bring for the parts at rest, with no barrier or resonance calculated, and a negative one means that the step gives out energy. Single points in PySCF, in a triple-zeta basis with diffuse functions (quadruple zeta for CCSD(T)), on ωB97X-D3(BJ) structures, with a shared spin–orbit shift and, unless the value is vertical, zero-point energy. A member may never have been made. Each ion has the lowest form that any start reached. Other isomers weren't searched for, and may lie lower. Thresholds of attachment aren't checked against measurements."], "members": [{"member": "e⁻ + SiFCl → SiF⁻ + Cl", "ωB97M-V": 4.0, "PBE0-D3(BJ)": 3.65, "r²SCAN-D4": 3.62, "B2GP-PLYP-D3(BJ)": 3.81, "CCSD(T)": 3.79}, {"member": "e⁻ + SiFCl2 → SiFCl⁻ + Cl", "ωB97M-V": 1.94, "PBE0-D3(BJ)": 2.01, "r²SCAN-D4": 2.14, "B2GP-PLYP-D3(BJ)": 2.0, "CCSD(T)": 1.96}, {"member": "e⁻ + SiFCl3 → SiFCl2⁻ + Cl", "ωB97M-V": 1.95, "PBE0-D3(BJ)": 2.01, "r²SCAN-D4": 2.11, "B2GP-PLYP-D3(BJ)": 2.0, "CCSD(T)": 2.03}], "agreement": {"margin": 0.05, "all methods": {"on_each_member's_sign": {"agree": 3, "disagree": 0}, "on_each_pair's_order": {"agree": 2, "disagree": 0, "too_close_to_tell": 1}}, "PBE0-D3(BJ) against ωB97M-V": {"on_each_member's_sign": {"agree": 3, "disagree": 0}, "on_each_pair's_order": {"agree": 2, "disagree": 0, "too_close_to_tell": 1}, "mean_difference": -0.0733, "mean_absolute_difference_as_percent_of_the_mean_size": 6.1, "mean_absolute_difference_in_changes_between_members_as_percent_of_their_mean_size": 20.4}, "r²SCAN-D4 against ωB97M-V": {"on_each_member's_sign": {"agree": 3, "disagree": 0}, "on_each_pair's_order": {"agree": 2, "disagree": 0, "too_close_to_tell": 1}, "mean_difference": -0.00667, "mean_absolute_difference_as_percent_of_the_mean_size": 9.4, "mean_absolute_difference_in_changes_between_members_as_percent_of_their_mean_size": 28.2}, "B2GP-PLYP-D3(BJ) against ωB97M-V": {"on_each_member's_sign": {"agree": 3, "disagree": 0}, "on_each_pair's_order": {"agree": 2, "disagree": 0, "too_close_to_tell": 1}, "mean_difference": -0.0267, "mean_absolute_difference_as_percent_of_the_mean_size": 3.8, "mean_absolute_difference_in_changes_between_members_as_percent_of_their_mean_size": 12.1}, "CCSD(T) against ωB97M-V": {"on_each_member's_sign": {"agree": 3, "disagree": 0}, "on_each_pair's_order": {"agree": 2, "disagree": 0, "too_close_to_tell": 1}, "mean_difference": -0.0367, "mean_absolute_difference_as_percent_of_the_mean_size": 3.9, "mean_absolute_difference_in_changes_between_members_as_percent_of_their_mean_size": 14.1}}}]}